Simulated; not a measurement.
{"formula": "Ti4Nb2C3As3", "space_group": "C2/c", "property": "orbital make-up of the electronic states", "method": {"name": "r²SCAN, with Löwdin's projections of the states", "program": "our DFT code", "known_error": "In our tests on 61 crystals, our DFT code and VASP agreed within 0.05 eV on a centre and 1 point on a share nine times in ten, but another choice of orbitals often changes a share by 10 to 60% of itself, and typically moves a centre by 0.1 eV, or by 0.3 for an early metal's d and 0.7 for a metal's p."}, "notes": ["Our DFT code projects the states on free atoms' orbitals, made orthogonal by Löwdin's method, and our own script averages over energy, so counts and shares are approximate.", "A shell's centre is the mean energy of the middle 80% of its filled states, over all its element's atoms, and its marks are the means around their 10% and 90% points. Its count includes its share of the bonds, so a formally empty shell has one too.", "Energies are from the Fermi level, and states are counted down to −17 eV. A shell may have gaps between its marks, so its centre is a mean and needn't be a level. Weight in a distant band can pull a mark far out, and the centre too.", "Densities of states are of both spins, and are converged to about 5%, except beside narrow peaks and in dips. Those at the Fermi level are averaged over about 0.1 eV, so beside a steep edge they take in its tail.", "The rest of the states lies in shells that aren't named, such as most elements' outer s, or in no orbital, as between the atoms. Most metals' empty p shells aren't projected on, so their neighbours' counts and shares take in part of that weight."], "values": {"filled_shells": {"Ti 3d": {"electrons_per_atom": 2.8, "centre_eV": -2.6, "lower_mark_eV": null, "upper_mark_eV": -0.4}, "Nb 4d": {"electrons_per_atom": 4.1, "centre_eV": null, "lower_mark_eV": null, "upper_mark_eV": -0.5}, "C 2p": {"electrons_per_atom": 3.3, "centre_eV": -3.63, "lower_mark_eV": -5.2, "upper_mark_eV": -2.3}, "As 4s": {"electrons_per_atom": 1.6, "centre_eV": -11.29, "lower_mark_eV": -12.7, "upper_mark_eV": -8.3}, "As 4p": {"electrons_per_atom": 3.7, "centre_eV": -3.39, "lower_mark_eV": -5.7, "upper_mark_eV": -0.9}}, "states_at_the_fermi_level_per_eV_per_atom": 0.39, "mean_states_per_eV_per_atom_in_ranges_from_the_fermi_level": {"−1.5 to 0 eV": 0.44, "−0.3 to 0 eV": 0.53, "0 to 0.3 eV": 0.27, "0 to 1.5 eV": 0.35}, "shares_at_the_fermi_level_percent": {"Ti 3d": 54, "Nb 4d": 23, "As 4p": 14, "C 2p": 5, "As 4s": 1, "the rest": 3}, "states_at_the_fermi_level_per_eV_per_atom_of_its_element": {"Ti 3d": 0.63, "Nb 4d": 0.54, "C 2p": 0.076, "As 4s": 0.013, "As 4p": 0.22}}, "structure": {"cell": {"a": 9.774, "b": 5.652, "c": 12.268, "beta": 105.39}, "sites": [["Ti", "8f", 0.1154, 0.0808, 0.0959], ["Ti", "8f", 0.2168, 0.0848, 0.4041], ["Nb", "8f", 0.0522, 0.4158, 0.9034], ["C", "4c", 0.25, 0.25, 0], ["C", "8f", 0.085, 0.2453, 0.5], ["As", "4e", 0, 0.9261, 0.25], ["As", "8f", 0.1716, 0.4116, 0.2503]], "relaxed_in": "r²SCAN", "starting_structure": "a calculated one from the Open Quantum Materials Database"}, "ground_state": {"method": "r²SCAN", "program": "our DFT code", "energy_above_hull_meV_per_atom": 0, "magnetic_order": "none"}, "notes_on_the_results": {"notes": ["Part of Nb 4d lies far down, among the s bands, which pull its lower mark down to −8.7 eV, and can pull its centre too, which comes out at −3.27 eV, so neither is given as a value.", "Part of Ti 3d lies far down, among the s bands, which pull its lower mark down to −7.2 eV, so that isn't given as a value.", "Within 1.5 eV of the Fermi level the density of states, per eV and atom and averaged over about 0.1 eV, is highest (0.59) at −0.55 eV. It stays above half of that from −1.18 to +0.13 eV. Within 1.5 eV of the Fermi level it is lowest (0.20) at +0.30 eV."]}, "run_times": {"this_property": ["Our DFT code, r²SCAN single point with density of states (24 atoms, 192 k-points, 1,176-point k-mesh for the density of states): 84 s on 16 vCPUs (AMD EPYC)."]}}